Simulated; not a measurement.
{"formula": "Co4AuAl5", "space_group": "P4/mmm", "property": "relaxed structure and formation energy", "method": {"name": "r²SCAN", "program": "dft", "known_error": "On magnetic metals in our tests, it missed measured formation enthalpies by 0.08 eV per atom and volumes by 2% on average. Its competing phases and elements may have used any of our builds. Put on one zero, their energies agreed within 0.13 meV per atom in nine of ten, but about one magnetic run in fifty ended in another state."}, "notes": ["A learned potential took the relaxation's first steps, and DFT finished it. No distortion of lower symmetry was looked for, except any that an order of spins or orbitals brings, so the crystal may be unstable against one.", "The values with spin–orbit coupling rest on a further run, with no atom moved and the spins started along c. All the others leave it out.", "The hull is built from a list of measured and predicted phases of these elements, in the same method. Most of those were relaxed by a learned potential and then loosely by DFT, which in a few left the potential's cell as it was.", "In our tests the cohesive energies of 22 transition metals missed by 0.4 eV per atom on average, and a compound carries its elements' errors in proportion.", "The states at the Fermi level are averaged over about 0.1 eV.", "A label such as Co1 counts that element's sites, in the structure's order.", "The formation energy is relative to ferromagnetic fcc Co (lower in r²SCAN than its usual form), fcc Au and fcc Al.", "Our list of phases has no other structure of this formula, so none was compared.", "r²SCAN puts the magnetic metals Cr, Fe and Co too low in energy beside many of their compounds, so one that has been made can seem unstable, most of all where that element is among its competing phases. In our tests, the formation energies of CoSb, Co₂P, Zr₂Co, HfCo₂, FeGe, FeSi and Cr₃Si lay about 0.1 to 0.2 eV per atom above measured ones, but those of Pt's alloys with Cr or Fe (CrPt₃, FePt, FePt₃ and Fe₃Pt) lay about as far below.", "r²SCAN can give a metal moments that are too large, or that the real one lacks, and can choose the wrong order."], "caution": "Some of these results are doubtful; see the notes after them.", "values": {"formation_energy_eV_per_atom": -0.475, "energy_above_hull_meV_per_atom": 36, "cohesive_energy_eV_per_atom": 4.5, "band_gap_eV": 0.0, "states_at_fermi_level_per_eV_per_atom": 0.24, "unenhanced_sommerfeld_coefficient_mJ_per_K2_per_mol_of_atoms": 0.56, "density_g_per_cm3": 7.64, "volume_Å3_per_atom": 12.34, "magnetic_order": "antiferromagnetic", "kind_of_order_is_decided_in_this_method": true, "net_moment_μB_per_formula_unit": 0.0, "formation_energy_with_spin_orbit_eV_per_atom": -0.48, "band_gap_with_spin_orbit_eV": 0.0, "states_at_fermi_level_with_spin_orbit_per_eV_per_atom": 0.24, "dimensions_of_bonding": 3, "is_polar": false, "nearest_neighbours_Å": {"Co–Al": 2.44, "Au–Al": 2.8}, "neighbours": {"Co1": "8 Al (4 at 2.44 and 4 at 2.48 Å) and 5 Co (4 at 2.85 and 1 at 2.86 Å)", "Co2": "8 Al at 2.46 Å and 6 Co (1 at 2.83, 4 at 2.85 and 1 at 2.86 Å)", "Au": "8 Al at 2.80 Å and 4 Au at 2.85 Å [cuboctahedron]", "Al1": "8 Co at 2.46 Å and 6 Al (2 at 2.82 and 4 at 2.85 Å)", "Al2": "4 Co at 2.44 Å, 4 Au at 2.80 Å and 5 Al (1 at 2.83 and 4 at 2.85 Å)", "Al3": "8 Co (4 at 2.46 and 4 at 2.48 Å) and 6 Al (1 at 2.82, 1 at 2.83 and 4 at 2.85 Å)"}, "shortest_distances_of_other_pairs_Å": {"Co–Au": 3.32}, "lowest_mixture_of_other_formulas": [{"formula": "CoAl", "space_group": "Pm-3m", "share_of_atoms": 0.8, "formation_energy_eV_per_atom": -0.537, "structure_is_from": "the Materials Project"}, {"formula": "Au7Al4", "space_group": "P2_1/m", "share_of_atoms": 0.11, "formation_energy_eV_per_atom": -0.349, "structure_is_from": "our own calculations"}, {"formula": "AuAl2", "space_group": "Fm-3m", "share_of_atoms": 0.09, "formation_energy_eV_per_atom": -0.483, "structure_is_from": "the Materials Project"}], "energy_above_that_mixture_meV_per_atom": 36}, "structure": {"cell": {"a": 2.851, "c": 15.186}, "sites": [["Co", "2g", 0, 0, 0.2186], ["Co", "2g", 0, 0, 0.407], ["Au", "1a", 0, 0, 0], ["Al", "1d", 0.5, 0.5, 0.5], ["Al", "2h", 0.5, 0.5, 0.1281], ["Al", "2h", 0.5, 0.5, 0.3142]], "relaxed_in": "r²SCAN", "before_relaxation": {"source": "a calculated one from the Alexandria database", "space_group": "P4/mmm", "cell": {"a": 2.866, "c": 15.35}, "sites": [["Co", "2g", 0, 0, 0.2197], ["Co", "2g", 0, 0, 0.4074], ["Au", "1a", 0, 0, 0], ["Al", "1d", 0.5, 0.5, 0.5], ["Al", "2h", 0.5, 0.5, 0.129], ["Al", "2h", 0.5, 0.5, 0.3141]]}}, "notes_on_the_results": {"notes": ["In its magnetic order, a distortion strains the crystal by up to 1.0%, which is averaged out in the structure that is given.", "Its electrons could fill whole bands, but these overlap the next by at least 1.12 eV."]}, "run_times": {"relaxation_and_ground_state": ["The learned potential PET-OMat, first guess at the structure, which DFT may not use (10 atoms): 7 s on 4 vCPUs (AMD EPYC).", "r²SCAN single point, 6 runs (10 atoms): from 11 s (64 k-points, spin-polarised) to 37 s (392 k-points, spin-polarised, light settings) on 4 vCPUs (AMD EPYC), summing to 1.9 min.", "r²SCAN single point, 16 runs (spin-polarised): from 11 s (10 atoms, 864 k-points) to 43 s (20 atoms, 364 k-points) on 16 vCPUs (AMD EPYC), summing to 5.5 min.", "r²SCAN relaxation, 5 runs (spin-polarised): from 8 s (10 atoms, 324 k-points, 5 steps) to 68 s (20 atoms, 364 k-points, 4 steps) on 16 vCPUs (AMD EPYC), summing to 2.9 min.", "r²SCAN single point (20 atoms, 200 k-points, spin-polarised, light settings): 85 s on 16 vCPUs (AMD EPYC).", "r²SCAN single point with band energies (20 atoms, 360 k-points, bands at 184 k-points, spin-polarised): 81 s on 16 vCPUs (AMD EPYC).", "r²SCAN single point with density of states (20 atoms, 70 k-points, 560-point k-mesh for the density of states, spin-polarised): 33 s on 16 vCPUs (AMD EPYC).", "r²SCAN+SOC single point with density of states (20 atoms, 70 k-points, 560-point k-mesh for the density of states): 73 s on 16 vCPUs (AMD EPYC).", "Together these used 3.6 vCPU-hours."]}}